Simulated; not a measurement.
{"formula": "K4UO5", "space_group": "P-1", "property": "dielectric response", "method": {"name": "r²SCAN perturbation theory, at 0 K", "program": "dft", "known_error": "In our tests against measurements, in r²SCAN, electronic permittivities under 5, in transition metals' compounds, were typically 10% off (4 crystals), but no tested crystal had Pa or a heavier actinide."}, "notes": ["The indices and the reflectance, at normal incidence, hold well below the gap and above the vibrations, and the polarisability is by Clausius and Mossotti's relation. A single permittivity is a mean over directions, and the single index and the reflectance follow from the mean electronic permittivity. The principal indices are listed lowest first, and the birefringence is their spread.", "Tensors have x along a and y in the plane of a and b, and a Born tensor is that of the atom at its site's listed position, with a row for each direction of the field. An element's sites are numbered in the structure's order.", "The listed frequencies are harmonic, at Γ and transverse, with each degenerate set given once, and a negative one is imaginary. Stability away from Γ wasn't calculated.", "The values leave out spin–orbit coupling.", "The remaining notes are on the crystal's structure and ground state.", "Where empty 5f levels set the gap, that in r²SCAN can be far narrower than a hybrid functional's, and we haven't tested it against measurement.", "With spin–orbit coupling a gap in r²SCAN is usually too narrow, so it needn't be nearer the real one than the gap without."], "caution": "The crystal's structure or ground state is in some doubt; see the notes after the results.", "values": {"static_permittivity": null, "electronic_permittivity": 3.03, "ionic_permittivity": null, "refractive_index": 1.74, "principal_refractive_indices": [1.699, 1.736, 1.79], "birefringence": 0.09, "reflectance_below_the_gap": 0.073, "electronic_polarisability_Å3_per_formula_unit": 17.3, "static_permittivity_tensor": null, "electronic_permittivity_tensor": [[2.94, 0.06, -0.07], [0.06, 2.98, -0.01], [-0.07, -0.01, 3.18]], "born_charges_e": [{"site": "K1", "mean": 1.13, "tensor": [[0.86, -0.19, -0.03], [-0.32, 1.64, -0.06], [-0.06, -0.01, 0.9]]}, {"site": "K2", "mean": 1.28, "tensor": [[1.29, 0.13, 0.18], [0.14, 1.02, 0.31], [0.26, 0.35, 1.52]]}, {"site": "K3", "mean": 1.19, "tensor": [[0.84, -0.1, -0.19], [-0.08, 1.34, -0.02], [-0.15, -0.03, 1.39]]}, {"site": "K4", "mean": 1.16, "tensor": [[1.5, 0.05, 0.22], [0.14, 1.05, 0.02], [0.09, 0.04, 0.92]]}, {"site": "K5", "mean": 1.24, "tensor": [[1.5, 0.1, -0.01], [0.07, 1.16, -0.08], [0.08, -0.13, 1.07]]}, {"site": "U", "mean": 4.86, "tensor": [[4.34, 0.36, -0.36], [0.35, 4.69, 0.01], [-0.38, 0.01, 5.54]]}, {"site": "O1", "mean": -1.97, "tensor": [[-1.79, 0.25, 0.42], [0.23, -1.11, 0.21], [0.51, 0.19, -3.0]]}, {"site": "O2", "mean": -1.96, "tensor": [[-2.74, 0.49, 0.86], [0.45, -1.33, -0.26], [0.8, -0.25, -1.82]]}, {"site": "O3", "mean": -1.83, "tensor": [[-1.52, -0.8, -0.14], [-0.73, -2.83, -0.24], [-0.04, -0.09, -1.12]]}, {"site": "O4", "mean": -1.84, "tensor": [[-1.45, -0.67, -0.14], [-0.68, -2.79, -0.37], [-0.21, -0.5, -1.3]]}, {"site": "O5", "mean": -2.05, "tensor": [[-1.76, 0.34, -0.74], [0.35, -1.51, 0.61], [-0.8, 0.6, -2.89]]}], "infrared_active_frequencies_cm-1": [-10, 58, 96, 101, 108, 127, 131, 141, 147, 154, 163, 167, 186, 205, 209, 224, 234, 241, 269, 286, 300, 327, 333, 344, 358, 388, 439, 468, 527, 655], "permittivity_that_each_adds": null, "other_optical_frequencies_cm-1": [59, 82, 96, 113, 117, 130, 140, 150, 160, 166, 182, 186, 218, 220, 243, 251, 270, 296, 307, 332, 344, 365, 411, 461, 477, 530, 671], "highest_polar_longitudinal_frequency_cm-1": 664}, "structure": {"cell": {"a": 6.451, "b": 6.474, "c": 9.714, "alpha": 108.86, "beta": 101.41, "gamma": 102.36}, "sites": [["K", "1a", 0, 0, 0], ["K", "1f", 0.5, 0, 0.5], ["K", "2i", 0.0008, 0.1979, 0.4031], ["K", "2i", 0.4813, 0.1963, 0.9034], ["K", "2i", 0.4963, 0.6113, 0.6973], ["U", "2i", 0.0055, 0.5949, 0.1963], ["O", "2i", 0.1814, 0.4305, 0.0352], ["O", "2i", 0.198, 0.2554, 0.6931], ["O", "2i", 0.1984, 0.716, 0.8415], ["O", "2i", 0.2068, 0.9077, 0.2362], ["O", "2i", 0.2113, 0.592, 0.3896]], "relaxed_in": "r²SCAN", "starting_structure": "a calculated one from the Materials Project"}, "ground_state": {"method": "r²SCAN", "program": "dft", "energy_above_hull_meV_per_atom": 0, "magnetic_order": "none"}, "notes_on_the_results": {"notes": ["The static permittivity is too unsure to count as a result. A polar vibration, at 10i cm⁻¹, is too near zero to tell whether the crystal would distort, since for such a vibration a real frequency under 21 cm⁻¹ can't be told from an imaginary one. From the electrons and the real vibrations alone, the static permittivity would be principal values of 7.01, 7.64 and 13.2, with a mean of 9.27. That leaves out a polar vibration that came out imaginary or at zero, so a real crystal's value may be far higher for a field along that vibration's dipole.", "The lowest optical vibration's kinetic energy is 92% K, and the highest one's 98% O.", "By site, the lowest vibration's kinetic energy is 86% K2.", "The structure's symmetry forbids piezoelectricity.", "The remaining notes are on the crystal's structure and ground state.", "Learned potentials relaxed some other structures of this formula and put them higher, and DFT didn't calculate them, so one may still be lower."]}, "run_times": {"this_property": ["r²SCAN DFPT Γ-point phonons, permittivity and Born charges with their ground state (20 atoms, 60 k-points, 96-point k-mesh for the field's response in a reduced basis): 51 min on 16 vCPUs (Intel Xeon)."]}}